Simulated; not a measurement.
{"formula": "Ta4VFe3", "space_group": "Pmmm", "property": "orbital make-up of the electronic states", "method": {"name": "r²SCAN, with Löwdin's projections of the states", "program": "our DFT code", "known_error": "In our tests on 61 crystals, our DFT code and VASP agreed within 0.05 eV on a centre and 1 point on a share nine times in ten, but another choice of orbitals often changes a share by 10 to 60% of itself, and typically moves a centre by 0.1 eV, or by 0.3 for an early metal's d and 0.7 for a metal's p."}, "notes": ["Our DFT code projects the states on free atoms' orbitals, made orthogonal by Löwdin's method, and our own script averages over energy, so counts and shares are approximate.", "A shell's centre is the mean energy of the middle 80% of its filled states, over all its element's atoms, and its marks are the means around their 10% and 90% points. Its count includes its share of the bonds, so a formally empty shell has one too.", "Energies are from the Fermi level, and states are counted down to −12 eV, or −17 for Ta 5d and V 3d. A shell may have gaps between its marks, so its centre is a mean and needn't be a level. Weight in a distant band can pull a mark far out, and the centre too.", "Densities of states are of both spins, and are converged to about 5%, except beside narrow peaks and in dips. Those at the Fermi level are averaged over about 0.1 eV, so beside a steep edge they take in its tail.", "The rest of the states lies in shells that aren't named, such as most elements' outer s, or in no orbital, as between the atoms. Most metals' empty p shells aren't projected on, so their neighbours' counts and shares take in part of that weight.", "These states are calculated without spin–orbit coupling, which would split Ta 5d.", "The remaining notes are on the crystal's structure and ground state.", "r²SCAN puts the magnetic metals Cr, Fe and Co too low in energy beside many of their compounds, so one that has been made can seem unstable, most of all where that element is among its competing phases.", "r²SCAN can give a metal moments that are too large, or that the real one lacks, and can choose the wrong order."], "caution": "The crystal's structure or ground state is in some doubt; see the notes after the results.", "values": {"filled_shells": {"Ta 5d": {"electrons_per_atom": 4.1, "centre_eV": -2.56, "lower_mark_eV": -4.6, "upper_mark_eV": -0.7}, "V 3d": {"electrons_per_atom": 4.0, "centre_eV": -1.4, "lower_mark_eV": -3.6, "upper_mark_eV": -0.3}, "Fe 3d": {"electrons_per_atom": 6.8, "centre_eV": -2.18, "lower_mark_eV": -3.9, "upper_mark_eV": -0.8}}, "states_at_the_fermi_level_per_eV_per_atom": 0.84, "mean_states_per_eV_per_atom_in_ranges_from_the_fermi_level": {"−1.5 to 0 eV": 1.11, "−0.3 to 0 eV": 0.88, "0 to 0.3 eV": 0.79, "0 to 1.5 eV": 0.69}, "shares_at_the_fermi_level_percent": {"Ta 5d": 38, "Fe 3d": 31, "V 3d": 17, "the rest": 14}, "states_at_the_fermi_level_per_eV_per_atom_of_its_element": {"Ta 5d": 0.64, "V 3d": 1.18, "Fe 3d": 0.69}}, "structure": {"cell": {"a": 3.07, "b": 4.338, "c": 8.766}, "sites": [["Ta", "1a", 0, 0, 0], ["Ta", "1c", 0, 0, 0.5], ["Ta", "2r", 0, 0.5, 0.254], ["V", "1f", 0.5, 0.5, 0], ["Fe", "1h", 0.5, 0.5, 0.5], ["Fe", "2s", 0.5, 0, 0.2545]], "relaxed_in": "r²SCAN", "starting_structure": "a calculated one from the Alexandria database"}, "ground_state": {"method": "r²SCAN", "program": "our DFT code", "energy_above_hull_meV_per_atom": 79, "magnetic_order": "antiferromagnetic", "kind_of_order_is_decided_in_this_method": false}, "notes_on_the_results": {"notes": ["Within 1.5 eV of the Fermi level the density of states, per eV and atom and averaged over about 0.1 eV, is highest (1.59) at the lower end of that range. Within 1.5 eV of the Fermi level it is lowest (0.49) at +0.85 eV.", "The remaining notes are on the crystal's structure and ground state.", "The magnetic order is undecided, since the lowest states are too close to rank with confidence.", "In its magnetic order, a distortion strains the crystal by up to 0.8% and shifts atoms by up to 0.04 Å, which is averaged out in the structure that is given."]}, "run_times": {"this_property": ["Our DFT code, r²SCAN single point with density of states (16 atoms, 192 k-points, 1,344-point k-mesh for the density of states, spin-polarised): 1.9 min on 16 vCPUs (AMD EPYC)."]}}